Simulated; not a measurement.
{"formula": "LaScO3", "space_group": "Pnma", "property": "point defect", "of": {"defect": "interstitial Sc"}, "method": {"name": "HSE06 supercell at one k-point, with the atoms held where r²SCAN left them after a search in PBEsol, and corrected for its size", "program": "VASP 6.6.1, with our DFT code for the band gap and the permittivities, and pydefect 0.10.1 for the correction", "known_error": "This sort of defect wasn't checked systematically, but donors' levels deeper than 0.1 eV were 0.3 eV from measured ones on average, and anion vacancies' 0.5 eV."}, "notes": ["Charges from +3 to −1 were calculated, in a supercell of 80 atoms whose images lie 11.4 Å apart. There, at one mean-value k-point, away from Γ, VASP relaxed 16 defect structures with PBEsol, and then, with r²SCAN, the best at each charge that the defect held. A relaxation stops, often at its first step in the second functional, once it is predicted to gain under 4 meV more in the first or 8 meV in the second, and that gain is counted. One that runs out of steps may have up to 50 meV left. The size correction (after Kumagai and Oba) uses a static permittivity of 29 to 31 by axis.", "Each charge's spin was chosen in PBEsol, at a k-point that splits degenerate levels, so a higher one may be the true one. Only its likeliest places were calculated, so a lower one may have been missed. Only the nearest neighbours are listed, so longer bonds may be left out.", "The remaining notes are on the crystal's structure and ground state.", "The gap in r²SCAN is typically 20 to 30% too narrow, by our tests."], "caution": "Some of these results are doubtful; see the notes after them.", "structure": {"cell": {"a": 5.796, "b": 8.097, "c": 5.678}, "sites": [["La", "4c", 0.0438, 0.25, 0.4891], ["Sc", "4a", 0, 0, 0], ["O", "4c", 0.4679, 0.25, 0.598], ["O", "8d", 0.2042, 0.5522, 0.7043]], "relaxed_in": "r²SCAN", "starting_structure": "a measured one from the Crystallography Open Database"}, "values": {"host_band_gap_eV": 5.85, "stable_charges": [3, 2, 1, 0, -1], "transition_levels": [{"charges": "+3/+2", "above_valence_band_eV": 4.4, "below_conduction_band_eV": 1.45}, {"charges": "+2/+1", "above_valence_band_eV": 4.85, "below_conduction_band_eV": 1.0}, {"charges": "+1/0", "above_valence_band_eV": 5.13, "below_conduction_band_eV": 0.72}, {"charges": "0/-1", "above_valence_band_eV": 5.63, "below_conduction_band_eV": 0.21}]}, "ground_state": {"method": "r²SCAN", "program": "our DFT code", "energy_above_hull_meV_per_atom": 0, "magnetic_order": "none"}, "notes_on_the_results": {"notes": ["VASP then ran HSE06 on five of the defect's structures and on the perfect cell, with the atoms held. Those are the states that were stable in r²SCAN or might become so, and the hybrid hasn't tested any other charge. The valence-band top is the perfect cell's highest level, moved by r²SCAN's step from its k-point to the true top, and the gap of 5.8 eV is HSE06's by our DFT code.", "As the Fermi level rises through the gap, the defect's charge goes from +3 to +2, then +1, then 0, then −1. (+3/+2) lies 4.40 eV above the valence-band top and 1.45 eV below the conduction-band bottom. (+2/+1) lies 4.85 eV above the valence-band top and 1.00 eV below the conduction-band bottom. (+1/0) lies 5.13 eV above the valence-band top and 0.72 eV below the conduction-band bottom. (0/−1) lies 5.63 eV above the valence-band top and 0.21 eV below the conduction-band bottom.", "Counting from the valence-band top, the study from r²SCAN's energies, in the same gap, has (+3/+2) at 4.27 eV; (+2/+1) at 4.67 eV; (+1/0) at 4.97 eV; (0/−1) at 5.54 eV.", "At a charge of +3, it has 5 O at 1.90 to 2.25 Å, and one La atom has moved 0.7 Å away from it. At a charge of +2, with one unpaired electron and 57% of the atoms' spin on one Sc, it has 5 O at 1.98 to 2.29 Å, and one La atom has moved 0.7 Å away from it. At a charge of +1, it has 5 O at 1.97 to 2.27 Å, and one La atom has moved 0.8 Å away from it. At a charge of 0, with one unpaired electron and 60% of the atoms' spin on two Sc, it has 5 O at 2.05 to 2.26 Å, and one La atom has moved 0.8 Å away from it. At a charge of −1, it has 5 O at 2.10 to 2.36 Å and 1 La at 2.32 Å, and one La atom has moved 1.3 Å away from it.", "At a charge of 0, HSE06 leaves a force of 0.8 eV/Å, net of any in the perfect cell, on an atom, so that state might gain up to some tenths of an eV by relaxing.", "Where Sc has a partly filled d or f shell, its levels are less sure, since its structures and spins are r²SCAN's, and a hybrid too can misplace such a shell. Much of the conduction-band bottom lies on La, whose 4f levels r²SCAN misplaces, so the defect's levels are less sure than usual.", "HSE06 often makes so wide a gap too narrow, by a few tenths of an eV or, in the widest, by over 2 eV, so levels may lie further from one edge or both than is given, and one just inside the true gap may be missed."]}, "run_times": {"this_property": ["Our DFT code, r²SCAN single point (20 atoms, 36 k-points): 10 s on 4 vCPUs (AMD EPYC).", "Our DFT code, HSE06 single point with band energies (20 atoms, 24 k-points, bands at 4 k-points): 71 s on 16 vCPUs (AMD EPYC).", "Our DFT code, r²SCAN single point with band energies (20 atoms, 90 k-points, bands at 4 k-points): 12 s on 4 vCPUs (AMD EPYC).", "Our DFT code, r²SCAN DFPT Γ-point phonons, permittivity and Born charges with their ground state (20 atoms, 36 k-points, further k-points of its own for the field's response): 31 s on 16 vCPUs (AMD EPYC).", "pydefect, finite-size charge corrections, 21 runs: 2 to 3 s each on 4 vCPUs, summing to 47 s.", "Its runs, timed or not, include those on the perfect crystal, and the semilocal search for the defect's structures."]}}